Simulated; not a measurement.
{"formula": "Rb4Ge3B6O17", "space_group": "Cc", "property": "electric field gradients and quadrupole couplings", "method": {"name": "r²SCAN", "program": "dft", "known_error": "In our tests on 74 crystals, 83 quadrupole couplings of various elements lay typically 10% from the measured ones, and within 25% four times in five, though small ones can be far off."}, "notes": ["The gradients are for atoms at rest. Vzz is the tensor's principal value of largest size. A coupling is the size of eQVzz/h, for the isotope's tabulated quadrupole moment Q (Stone, IAEA, INDC(NDS)-0833, 2021). A site's number counts its element's sites in the structure's order.", "The remaining notes are on the crystal's structure and ground state.", "The gap in r²SCAN is typically 20 to 30% too narrow, by our tests."], "caution": "Some of these results are doubtful; see the notes after them.", "structure": {"cell": {"a": 11.859, "b": 6.967, "c": 20.259, "beta": 103.81}, "sites": [["Rb", "4a", 0, 0.1672, 0], ["Rb", "4a", 0.0909, 0.2667, 0.1846], ["Rb", "4a", 0.2912, 0.2555, 0.7386], ["Rb", "4a", 0.3025, 0.2418, 0.9224], ["Ge", "4a", 0.1242, 0.2726, 0.3823], ["Ge", "4a", 0.1853, 0.3453, 0.541], ["Ge", "4a", 0.4714, 0.2763, 0.2129], ["B", "4a", 0.0281, 0.0949, 0.8427], ["B", "4a", 0.2906, 0.3164, 0.1003], ["B", "4a", 0.3223, 0.3064, 0.3345], ["B", "4a", 0.3296, 0.025, 0.5858], ["B", "4a", 0.4698, 0.0677, 0.3283], ["B", "4a", 0.4785, 0.2234, 0.0805], ["O", "4a", 0.0428, 0.0549, 0.773], ["O", "4a", 0.0487, 0.2431, 0.531], ["O", "4a", 0.0515, 0.2466, 0.6507], ["O", "4a", 0.0521, 0.292, 0.8634], ["O", "4a", 0.1075, 0.0271, 0.3918], ["O", "4a", 0.1847, 0.4254, 0.0732], ["O", "4a", 0.2066, 0.3589, 0.3264], ["O", "4a", 0.2161, 0.3501, 0.4599], ["O", "4a", 0.2518, 0.1101, 0.094], ["O", "4a", 0.3045, 0.2192, 0.591], ["O", "4a", 0.3314, 0.3612, 0.1745], ["O", "4a", 0.349, 0.1178, 0.3324], ["O", "4a", 0.3798, 0.3508, 0.0642], ["O", "4a", 0.4025, 0.4504, 0.3429], ["O", "4a", 0.4364, 0.0175, 0.0758], ["O", "4a", 0.4695, 0.0543, 0.254], ["O", "4a", 0.4884, 0.1241, 0.8579]], "relaxed_in": "r²SCAN", "starting_structure": "a calculated one from the Materials Project"}, "values": {"sites": {"Rb1": {"Vzz_1e21_V_per_m2": 2.82, "asymmetry": 0.66, "isotope": "87Rb", "quadrupole_coupling_size_MHz": 9.1, "highest_NQR_line_MHz": 4.87}, "Rb2": {"Vzz_1e21_V_per_m2": -3.77, "asymmetry": 0.93, "isotope": "87Rb", "quadrupole_coupling_size_MHz": 12.2, "highest_NQR_line_MHz": 6.92}, "Rb3": {"Vzz_1e21_V_per_m2": 4.21, "asymmetry": 0.67, "isotope": "87Rb", "quadrupole_coupling_size_MHz": 13.6, "highest_NQR_line_MHz": 7.28}, "Rb4": {"Vzz_1e21_V_per_m2": 4.14, "asymmetry": 0.69, "isotope": "87Rb", "quadrupole_coupling_size_MHz": 13.4, "highest_NQR_line_MHz": 7.2}, "Ge1": {"Vzz_1e21_V_per_m2": 6.03, "asymmetry": 0.42, "isotope": "73Ge", "quadrupole_coupling_size_MHz": 28.6, "highest_NQR_line_MHz": 4.69}, "Ge2": {"Vzz_1e21_V_per_m2": 4.37, "asymmetry": 0.71, "isotope": "73Ge", "quadrupole_coupling_size_MHz": 20.7, "highest_NQR_line_MHz": 3.31}, "Ge3": {"Vzz_1e21_V_per_m2": -2.95, "asymmetry": 0.13, "isotope": "73Ge", "quadrupole_coupling_size_MHz": 14.0, "highest_NQR_line_MHz": 2.33}, "B1": {"Vzz_1e21_V_per_m2": -0.51, "asymmetry": 0.55, "Vzz_axis": "at 15° to its shortest bond (to O)", "isotope": "11B", "quadrupole_coupling_size_MHz": 0.502, "highest_NQR_line_MHz": 0.263}, "B2": {"Vzz_1e21_V_per_m2": -0.42, "asymmetry": 0.47, "Vzz_axis": "at 14° to its shortest bond (to O)", "isotope": "11B", "quadrupole_coupling_size_MHz": 0.409, "highest_NQR_line_MHz": 0.212}, "B3": {"Vzz_1e21_V_per_m2": 2.56, "asymmetry": 0.18, "Vzz_axis": "at 88° to its shortest bond (to O)", "isotope": "11B", "quadrupole_coupling_size_MHz": 2.52, "highest_NQR_line_MHz": 1.26}, "B4": {"Vzz_1e21_V_per_m2": 2.53, "asymmetry": 0.22, "Vzz_axis": "at 89° to its shortest bond (to O)", "isotope": "11B", "quadrupole_coupling_size_MHz": 2.48, "highest_NQR_line_MHz": 1.25}, "B5": {"Vzz_1e21_V_per_m2": -0.43, "asymmetry": 0.29, "Vzz_axis": "at 14° to its shortest bond (to O)", "isotope": "11B", "quadrupole_coupling_size_MHz": 0.417, "highest_NQR_line_MHz": 0.211}, "B6": {"Vzz_1e21_V_per_m2": -0.47, "asymmetry": 0.41, "Vzz_axis": "at 15° to its shortest bond (to O)", "isotope": "11B", "quadrupole_coupling_size_MHz": 0.46, "highest_NQR_line_MHz": 0.236}, "O1": {"Vzz_1e21_V_per_m2": 9.51, "asymmetry": 0.87, "isotope": "17O", "quadrupole_coupling_size_MHz": 5.88, "highest_NQR_line_MHz": 1.59}, "O2": {"Vzz_1e21_V_per_m2": 10.9, "asymmetry": 0.64, "isotope": "17O", "quadrupole_coupling_size_MHz": 6.73, "highest_NQR_line_MHz": 1.89}, "O3": {"Vzz_1e21_V_per_m2": 9.79, "asymmetry": 0.84, "isotope": "17O", "quadrupole_coupling_size_MHz": 6.06, "highest_NQR_line_MHz": 1.64}, "O4": {"Vzz_1e21_V_per_m2": 8.78, "asymmetry": 0.89, "isotope": "17O", "quadrupole_coupling_size_MHz": 5.44, "highest_NQR_line_MHz": 1.46}, "O5": {"Vzz_1e21_V_per_m2": 11.1, "asymmetry": 0.57, "isotope": "17O", "quadrupole_coupling_size_MHz": 6.86, "highest_NQR_line_MHz": 1.95}, "O6": {"Vzz_1e21_V_per_m2": 10.8, "asymmetry": 0.53, "isotope": "17O", "quadrupole_coupling_size_MHz": 6.71, "highest_NQR_line_MHz": 1.92}, "O7": {"Vzz_1e21_V_per_m2": 10.1, "asymmetry": 0.83, "isotope": "17O", "quadrupole_coupling_size_MHz": 6.25, "highest_NQR_line_MHz": 1.7}, "O8": {"Vzz_1e21_V_per_m2": 10.7, "asymmetry": 0.65, "isotope": "17O", "quadrupole_coupling_size_MHz": 6.6, "highest_NQR_line_MHz": 1.85}, "O9": {"Vzz_1e21_V_per_m2": 7.27, "asymmetry": 0.26, "isotope": "17O", "quadrupole_coupling_size_MHz": 4.5, "highest_NQR_line_MHz": 1.33}, "O10": {"Vzz_1e21_V_per_m2": 10.4, "asymmetry": 0.8, "isotope": "17O", "quadrupole_coupling_size_MHz": 6.44, "highest_NQR_line_MHz": 1.76}, "O11": {"Vzz_1e21_V_per_m2": 9.81, "asymmetry": 0.87, "isotope": "17O", "quadrupole_coupling_size_MHz": 6.07, "highest_NQR_line_MHz": 1.64}, "O12": {"Vzz_1e21_V_per_m2": 7.1, "asymmetry": 0.33, "isotope": "17O", "quadrupole_coupling_size_MHz": 4.39, "highest_NQR_line_MHz": 1.29}, "O13": {"Vzz_1e21_V_per_m2": 8.72, "asymmetry": 0.94, "isotope": "17O", "quadrupole_coupling_size_MHz": 5.4, "highest_NQR_line_MHz": 1.44}, "O14": {"Vzz_1e21_V_per_m2": 7.62, "asymmetry": 0.31, "isotope": "17O", "quadrupole_coupling_size_MHz": 4.72, "highest_NQR_line_MHz": 1.39}, "O15": {"Vzz_1e21_V_per_m2": 7.6, "asymmetry": 0.31, "isotope": "17O", "quadrupole_coupling_size_MHz": 4.71, "highest_NQR_line_MHz": 1.39}, "O16": {"Vzz_1e21_V_per_m2": 9.93, "asymmetry": 0.88, "isotope": "17O", "quadrupole_coupling_size_MHz": 6.15, "highest_NQR_line_MHz": 1.66}, "O17": {"Vzz_1e21_V_per_m2": 10.7, "asymmetry": 0.52, "isotope": "17O", "quadrupole_coupling_size_MHz": 6.65, "highest_NQR_line_MHz": 1.9}}}, "ground_state": {"method": "r²SCAN", "program": "dft", "energy_above_hull_meV_per_atom": 0, "magnetic_order": "none"}, "notes_on_the_results": {"notes": ["By Löwdin's projections, B1's p orbital along the axis of Vzz holds 0.59 electrons, and the two across it 0.59 each on average; B3's p orbital along the axis of Vzz holds 0.55 electrons, and the two across it 0.62 each on average; B4's p orbital along the axis of Vzz holds 0.55 electrons, and the two across it 0.62 each on average. These counts move charge from anions to cations, so they compare only between sites with like neighbours, and to about 0.03 electron. In our tests an imbalance of under 0.2 electron followed the gradient poorly.", "Where the asymmetry is near 1, Vzz's sign and axis say little."]}, "run_times": {"this_property": ["r²SCAN single point with electric field gradients (60 atoms, 60 k-points): 42 s on 16 vCPUs (AMD EPYC).", "r²SCAN single point (60 atoms, 60 k-points): 73 s on 16 vCPUs (AMD EPYC).", "Together these used 31 vCPU-minutes."]}}